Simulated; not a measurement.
{"formula": "LiAgMn2Cl6", "space_group": "R3", "property": "effective masses", "method": {"name": "r²SCAN+U without spin–orbit coupling or phonons, as the bare bands' conductivity masses, averaged over each edge's carriers at 300 K", "program": "The DFT code and BoltzTraP2 26.3.1"}, "notes": ["A carrier's mass is the harmonic mean over directions.", "The distance to the next band is the least at one k-point, among the states within 0.1 eV of the edge.", "A density-of-states mass is that of one band with both spins which would hold as many carriers.", "The moments are held in their order, which a real crystal may have lost at 300 K. Another order, even of nearly the same energy, can halve or double a heavy mass.", "These masses can depend strongly on the U, and with the same U two codes differed by a quarter in one of our tests. Real carriers in such a crystal may hop as small polarons, which are left out.", "Coordinates of k are in the reciprocal axes of the conventional cell.", "The remaining notes are on the crystal's structure and ground state.", "In our tests on five chlorides and bromides, the gap in r²SCAN with a U was up to 1.5 eV too narrow.", "r²SCAN+U can choose the wrong magnetic order, or give one to a crystal that really has none."], "caution": "Some of these results are doubtful; see the notes after them.", "values": {"electron_mass_mₑ": 0.48, "electron_masses_by_direction_mₑ": {"in the ab plane": 0.47, "along c": 0.5}, "electron_density_of_states_mass_mₑ": 0.41, "effective_density_of_conduction_states_at_300_K_per_cm3": 6.7e+18, "conduction_bottom_at": "Γ", "distance_to_the_next_conduction_band_of_its_spin_eV": 0.35, "distance_to_the_conduction_bottom_of_the_other_spin_eV": 0.01, "hole_mass_mₑ": 6.7, "hole_masses_by_direction_mₑ": {"in the ab plane": 6.0, "along c": 8.6}, "hole_density_of_states_mass_mₑ": 4.7, "effective_density_of_valence_states_at_300_K_per_cm3": 2.6e+20, "valence_top_at": "near k = (0, 0, 0.66)", "distance_to_the_next_valence_band_of_its_spin_eV": 0.0, "distance_to_the_valence_top_of_the_other_spin_eV": 0.06}, "structure": {"cell": {"a": 6.528, "c": 17.573}, "sites": [["Li", "3a", 0, 0, 0], ["Ag", "3a", 0, 0, 0.4829], ["Mn", "3a", 0, 0, 0.1967], ["Mn", "3a", 0, 0, 0.6882], ["Cl", "9b", 0.0188, 0.6774, 0.2692], ["Cl", "9b", 0.0494, 0.3479, 0.7662]], "relaxed_in": "r²SCAN+U (U = 1.7 eV on Mn)", "starting_structure": "a calculated one from the Alexandria database"}, "ground_state": {"method": "r²SCAN+U", "program": "dft", "energy_above_hull_meV_per_atom": 21, "magnetic_order": "ferrimagnetic"}, "notes_on_the_results": {"notes": ["The remaining notes are on the crystal's structure and ground state.", "Its opposed Mn moments are equal, as in an antiferromagnet, and it counts as ferrimagnetic only because no symmetry relates their sites."], "on_the_method": {"known_error": "We have no test on magnets or on bands as narrow as its holes', whose masses depend strongly on the functional and the U, and whose real carriers often hop as small polarons."}}, "run_times": {"this_property": ["r²SCAN+U single point with band energies, 6 runs (10 atoms, 6×6×6 k-mesh, spin-polarised): from 13 s (bands at 1 k-point) to 51 s (bands at 320 k-points) on 16 vCPUs (Intel Xeon), summing to 3.1 min.", "BoltzTraP2, band interpolation and Boltzmann transport (10 atoms, 10 bands, 324 irreducible k-points): 10 s on 4 vCPUs (AMD EPYC).", "Together these used 50 vCPU-minutes."]}}